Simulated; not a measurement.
{"formula": "C22H22CoN4O6", "space_group": "P-1", "property": "magnetic ordering temperature, exchange couplings and magnons", "method": {"name": "r²SCAN+rVV10 fit to collinear orders' energies, with a classical Monte Carlo", "program": "The DFT code and UppASD 6.0.2", "known_error": "On insulators in our tests, it came within a quarter of the measured ordering temperature for 8 of 17, and was mostly too high."}, "notes": ["These values belong to the calculated collinear order, which may well not be the real one, and another order would have others.", "The couplings are from the energies of collinear orders, with the relaxed crystal held. 12 runs were made, in cells of up to 110 atoms. The k-meshes have 12 points.", "The Curie–Weiss temperature is much rougher than an ordering temperature, and can have the wrong sign where couplings compete.", "With the same couplings, quantum spins S would have mean-field and Curie–Weiss temperatures (S + 1)/S times as large as these classical ones.", "The remaining notes are on the crystal's structure and ground state.", "Without a U, the gap in r²SCAN+rVV10 of a compound with moments on an open d shell can be several times too narrow.", "r²SCAN+rVV10 can choose the wrong magnetic order, or give one to a crystal that really has none."], "caution": "Some of these results are doubtful; see the notes after them.", "structure": {"cell": {"a": 6.606, "b": 8.459, "c": 9.787, "alpha": 96.05, "beta": 94.95, "gamma": 93.97}, "sites": [["N", "2i", 0.0124, 0.5373, 0.5663], ["N", "2i", 0.1, 0.7668, 0.9591], ["H", "2i", 0.0121, 0.7574, 0.7517], ["H", "2i", 0.1536, 0.8927, 0.4026], ["H", "2i", 0.195, 0.7547, 0.1638], ["H", "2i", 0.1835, 0.2682, 0.5124], ["H", "2i", 0.1781, 0.2259, 0.6868], ["H", "2i", 0.2995, 0.3514, 0.8828], ["H", "2i", 0.2922, 0.8276, 0.6327], ["H", "2i", 0.3347, -0.0042, 0.8716], ["H", "2i", 0.3305, 0.4873, 0.1213], ["H", "2i", 0.3516, 0.1202, 1.0015], ["H", "2i", 0.3889, 0.336, 0.6385], ["Co", "1a", 0, 0, 0], ["C", "2i", 0.0843, 0.6941, 0.8306], ["C", "2i", 0.1245, 0.4666, 0.6529], ["C", "2i", 0.1535, 0.5439, 0.796], ["C", "2i", 0.188, 0.6923, 0.0608], ["C", "2i", 0.2463, 0.4691, 0.9026], ["C", "2i", 0.263, 0.5445, 0.0364], ["C", "2i", 0.2229, 0.3152, 0.6196], ["C", "2i", 0.3055, 0.9385, 0.4457], ["C", "2i", 0.3418, 0.0708, 0.2305], ["C", "2i", 0.382, 0.9036, 0.5744], ["C", "2i", 0.4231, 0.0349, 0.3704], ["O", "2i", 0.1565, 0.0272, 0.1928], ["O", "2i", 0.2645, 0.0844, 0.9133], ["O", "2i", 0.4625, 0.1396, 0.1581]], "relaxed_in": "r²SCAN+rVV10", "starting_structure": "a measured one from the Crystallography Open Database"}, "values": {"curie_temperature_K": null}, "ground_state": {"method": "r²SCAN+rVV10", "program": "dft", "energy_above_hull_meV_per_atom": 194, "magnetic_order": "ferromagnetic", "kind_of_order_is_decided_in_this_method": false}, "notes_on_the_results": {"notes": ["The fit is too poor for any of the figures below to be given as a value. Such a misfit comes from couplings of more than two spins, from orbitals that are filled differently in different orders, or from longer couplings than could be fitted.", "They are fitted to E = −Σ J e·e over pairs of unit vectors, so a positive J favours parallel spins. There are 3 couplings, out to 9.8 Å, which take in those of longer bonds. Of the couplings, 1 is too small to tell from none, and taken as none. The fit misses the energies by 0.02 meV per spin, where those energies span 0.10 meV per spin. The spins are Co 3.0 μB, by the orders' net moments.", "The chief couplings in meV, each with the first atom's number of such neighbours: Co–Co −0.02 (2 at 6.61 Å), −0.02 (2 at 8.46 Å).", "All of one atom's couplings add up to: Co −0.07 meV.", "Cooled in UppASD, the model ends in a spiral or canted state, 0.07 meV per spin below this order. In that state the Co–Co pairs at 6.61 Å that are parallel in this order have a mean cosine of −1.00, and the Co–Co pairs at 8.46 Å that are parallel in this order have a mean cosine of −1.00.", "In a classical Monte Carlo (UppASD) the cooled state orders at 0.12 K, against 0.28 K in mean field. That state isn't the collinear order that was calculated. In one direction its order has next to no stiffness, since its layers or chains are hardly coupled or since couplings cancel, and a lone layer or chain of such spins never quite orders. So the Monte Carlo's figure is only an estimate: the temperature at which the order spreads across the finite sample that was simulated, or across one of its layers. Whether and where the real crystal orders would depend on its anisotropy and on quantum fluctuations, which are left out. The Curie–Weiss temperature is −0.28 K.", "The remaining notes are on the crystal's structure and ground state.", "Its volume ends 6% smaller than in the measured structure from which it began. The calculation leaves out thermal and zero-point expansion.", "The magnetic order is undecided, since the lowest states are too close to rank with confidence.", "The gap depends on the order: in r²SCAN+rVV10 and on the same k-points, another state, with opposed spins and no net moment, has a gap that is 0.06 eV wider."]}, "run_times": {"this_property": ["r²SCAN+rVV10 single point, 12 runs (110 atoms, 12 k-points, spin-polarised): 28 to 44 s each on 16 vCPUs (AMD EPYC), summing to 7.2 min.", "UppASD, classical Heisenberg Monte Carlo temperature scan with the model's ground state (1 spin and 2 couplings per cell, supercells of some thousands of spins): 68 s on 16 vCPUs (AMD EPYC).", "Together these used 2.2 vCPU-hours."]}}